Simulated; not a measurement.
{"formula": "Be3Fe4Si3O12Se", "space_group": "P2", "property": "orbital make-up of the electronic states", "method": {"name": "r²SCAN+U (U = 2.5 eV on Fe), with Löwdin's projections of the states", "program": "our DFT code", "known_error": "In our tests on eleven compounds of Cr to Ni, VASP's U, which acts on other orbitals than our DFT code's, gave the d states 1 to 9 points more of the valence edge, in one made the lowest empty state another band's, and moved the d states' centre up by up to 0.4 eV and the anion's p down by up to 0.6 in the five where those were compared, while another choice of orbitals often changes a share by 10 to 60% of itself."}, "notes": ["Our DFT code projects the states on free atoms' orbitals, made orthogonal by Löwdin's method, and our own script averages over energy, so counts and shares are approximate.", "A shell's centre is the mean energy of the middle 80% of its filled states, over all its element's atoms, and its marks are the means around their 10% and 90% points. Its count includes its share of the bonds, so a formally empty shell has one too.", "What a shell has below the lowest energy that is counted, as in the 2s bands of N, O and F, is left out, so its count can be short.", "Energies are from the valence-band top, and states are counted down to −12 eV. A shell may have gaps between its marks, so its centre is a mean and needn't be a level. Weight in a distant band can pull a mark far out, and the centre too.", "The U lowers the filled states of the shell that it acts on and raises the empty ones, so these figures depend on its size.", "The shares of the highest filled and the lowest empty state are means over any states that are degenerate with them. Those within 0.3 eV can differ, since a flatter band nearby can outweigh that state.", "The rest of the states lies in shells that aren't named, such as most elements' outer s, or in no orbital, as between the atoms. Most metals' empty p shells aren't projected on, so their neighbours' counts and shares take in part of that weight.", "These states are calculated without spin–orbit coupling, which would split Se 4p.", "The remaining notes are on the crystal's structure and ground state.", "In our tests on oxides, the gap in r²SCAN with a U missed measured ones by 0.5 eV on average, and was about as often too wide as too narrow.", "r²SCAN+U can choose the wrong magnetic order, or give one to a crystal that really has none.", "With a U, an order of the d orbitals can distort a crystal far more than it really does."], "caution": "The crystal's structure or ground state is in some doubt; see the notes after the results.", "values": {"filled_shells": {"Fe 3d": {"electrons_per_atom": 6.2, "centre_eV": -3.47, "lower_mark_eV": -5.9, "upper_mark_eV": -0.4}, "Si 3p": {"electrons_per_atom": 0.9, "centre_eV": -5.98, "lower_mark_eV": -7.2, "upper_mark_eV": -3.5}, "O 2p": {"electrons_per_atom": 5.2, "centre_eV": -4.52, "lower_mark_eV": -7.3, "upper_mark_eV": -2.3}, "Se 4p": {"electrons_per_atom": 5.1, "centre_eV": -2.27, "lower_mark_eV": -4.5, "upper_mark_eV": -1.1}}, "shares_within_0.3_eV_of_the_valence_band_top_percent": {"Fe 3d": 85, "O 2p": 8, "Se 4p": 4, "the rest": 2}, "shares_within_0.3_eV_of_the_conduction_band_bottom_percent": {"Fe 3d": 92, "O 2p": 3, "the rest": 5}, "shares_of_the_highest_filled_state_percent": {"Fe 3d": 80, "O 2p": 10, "Se 4p": 8, "the rest": 3}, "shares_of_the_lowest_empty_state_percent": {"Fe 3d": 94, "O 2p": 2, "Si 3p": 1, "the rest": 3}}, "structure": {"cell": {"a": 8.254, "b": 8.272, "c": 8.267, "beta": 90.92}, "sites": [["Be", "1a", 0, 0, 0], ["Be", "1a", 0, 0.4995, 0], ["Be", "2e", 0.2501, 0.2511, 0.5014], ["Be", "2e", 0.4969, 0.7502, 0.7497], ["Fe", "2e", 0.1727, 0.93, 0.327], ["Fe", "2e", 0.1746, 0.5782, 0.6779], ["Fe", "2e", 0.3262, 0.0783, 0.8217], ["Fe", "2e", 0.3264, 0.4297, 0.1727], ["Si", "1d", 0.5, 0.4986, 0.5], ["Si", "1d", 0.5, 0.9987, 0.5], ["Si", "2e", 0.0035, 0.2506, 0.75], ["Si", "2e", 0.25, 0.7514, 0.9983], ["O", "2e", 0.0838, 0.3904, 0.1436], ["O", "2e", 0.0847, 0.1073, 0.8598], ["O", "2e", 0.1349, 0.1665, 0.3648], ["O", "2e", 0.1389, 0.6096, 0.9165], ["O", "2e", 0.1434, 0.891, 0.0855], ["O", "2e", 0.1472, 0.3348, 0.6462], ["O", "2e", 0.3526, 0.8352, 0.8541], ["O", "2e", 0.3575, 0.3902, 0.4145], ["O", "2e", 0.3606, 0.1089, 0.5832], ["O", "2e", 0.3651, 0.6663, 0.1355], ["O", "2e", 0.4157, 0.6063, 0.6404], ["O", "2e", 0.4157, 0.8899, 0.3574], ["Se", "1b", 0, 0.7529, 0.5], ["Se", "1c", 0.5, 0.2532, 0]], "relaxed_in": "r²SCAN+U (U = 2.5 eV on Fe)", "starting_structure": "a measured one from the Crystallography Open Database"}, "ground_state": {"method": "r²SCAN+U", "program": "our DFT code", "energy_above_hull_meV_per_atom": 0, "magnetic_order": "antiferromagnetic"}, "notes_on_the_results": {"notes": ["The remaining notes are on the crystal's structure and ground state.", "The crystal's structure is within 0.1 Å of space group Ccc2.", "The crystal's relaxation began in space group P-43n with 46 atoms in the primitive cell, and didn't keep that symmetry.", "The electrons with a U may settle in several states, and this is the lowest that a search found in this cell."]}, "run_times": {"this_property": ["Our DFT code, r²SCAN+U single point with density of states (46 atoms, 3×3×3 k-mesh, 7×7×7 k-mesh for the density of states, spin-polarised): 13 min on 16 vCPUs (AMD EPYC)."]}}